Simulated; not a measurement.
{"formula": "Ba2FeWO6", "space_group": "Immm", "property": "orbital make-up of the electronic states", "method": {"name": "r²SCAN+U (U = 2.5 eV on Fe and 3 eV on W), with Löwdin's projections of the states", "program": "our DFT code", "known_error": "In our tests on eleven compounds of Cr to Ni, VASP's U, which acts on other orbitals than our DFT code's, gave the d states 1 to 9 points more of the valence edge, in one made the lowest empty state another band's, and moved the d states' centre up by up to 0.4 eV and the anion's p down by up to 0.6 in the five where those were compared, while another choice of orbitals often changes a share by 10 to 60% of itself."}, "notes": ["Our DFT code projects the states on free atoms' orbitals, made orthogonal by Löwdin's method, and our own script averages over energy, so counts and shares are approximate.", "A shell's centre is the mean energy of the middle 80% of its filled states, over all its element's atoms, and its marks are the means around their 10% and 90% points. Its count includes its share of the bonds, so a formally empty shell has one too.", "What a shell has below the lowest energy that is counted, as in the 2s bands of N, O and F, is left out, so its count can be short.", "Energies are from the valence-band top, and states are counted down to −12 eV, or −17 for Ba 5p. A shell may have gaps between its marks, so its centre is a mean and needn't be a level. Weight in a distant band can pull a mark far out, and the centre too.", "The U lowers the filled states of the shell that it acts on and raises the empty ones, so these figures depend on its size.", "The shares of the highest filled and the lowest empty state are means over any states that are degenerate with them. Those within 0.3 eV can differ, since a flatter band nearby can outweigh that state.", "The rest of the states lies in shells that aren't named, such as most elements' outer s, or in no orbital, as between the atoms. Most metals' empty p shells aren't projected on, so their neighbours' counts and shares take in part of that weight.", "The empty d shell of Ba is projected on for the shares, and not for the counts.", "The d shell of Ba is wide enough to take in part of the neighbours' states, so its weight in the filled states can be too high.", "These states are calculated without spin–orbit coupling, which would split Ba 5p and W 5d.", "The remaining notes are on the crystal's structure and ground state.", "In our tests on oxides, the gap in r²SCAN with a U missed measured ones by 0.5 eV on average, and was about as often too wide as too narrow.", "r²SCAN+U can choose the wrong magnetic order, or give one to a crystal that really has none.", "With a U, an order of the d orbitals can distort a crystal far more than it really does."], "caution": "The crystal's structure or ground state is in some doubt; see the notes after the results.", "structure": {"cell": {"a": 5.702, "b": 5.781, "c": 8.249}, "sites": [["Ba", "4i", 0, 0, 0.2481], ["Fe", "2b", 0, 0.5, 0.5], ["W", "2d", 0.5, 0, 0.5], ["O", "4j", 0.5, 0, 0.2664], ["O", "8n", 0.2391, 0.2638, 0]], "relaxed_in": "r²SCAN+U (U = 2.5 eV on Fe and 3 eV on W)", "starting_structure": "a measured one from the Crystallography Open Database"}, "values": {"filled_shells": {"Ba 5p": {"electrons_per_atom": 5.9, "centre_eV": -12.07, "lower_mark_eV": -12.4, "upper_mark_eV": -10.7}, "Fe 3d": {"electrons_per_atom": 6.1, "centre_eV": -3.67, "lower_mark_eV": -6.2, "upper_mark_eV": -0.6}, "W 5d": {"electrons_per_atom": 3.0, "centre_eV": -5.61, "lower_mark_eV": -6.8, "upper_mark_eV": -4.4}, "O 2p": {"electrons_per_atom": 5.1, "centre_eV": -3.73, "lower_mark_eV": -6.2, "upper_mark_eV": -2.0}}, "shares_within_0.3_eV_of_the_valence_band_top_percent": {"Fe 3d": 82, "O 2p": 14, "W 5d": 3, "Ba 5d": 1, "the rest": 1}, "shares_within_0.3_eV_of_the_conduction_band_bottom_percent": {"W 5d": 53, "O 2p": 18, "Fe 3d": 17, "Ba 5d": 8, "the rest": 4}, "shares_of_the_highest_filled_state_percent": {"Fe 3d": 83, "O 2p": 16, "the rest": 1}, "shares_of_the_lowest_empty_state_percent": {"W 5d": 59, "Fe 3d": 16, "O 2p": 12, "Ba 5d": 10, "the rest": 4}}, "ground_state": {"method": "r²SCAN+U", "program": "our DFT code", "energy_above_hull_meV_per_atom": 0, "magnetic_order": "antiferromagnetic"}, "notes_on_the_results": {"notes": ["The highest energy at which Ba 5p holds most of the states is −11.78 eV, and the next band begins 4.45 eV above that.", "The remaining notes are on the crystal's structure and ground state.", "The crystal's structure is within 0.1 Å of space group Fm-3m.", "The crystal's relaxation began in space group Fm-3m with 10 atoms in the primitive cell, and didn't keep that symmetry.", "The lowest calculated mixture of competing phases rests on the fitted energy of Fe, with which that metal's compounds are usually off by 0.1 eV for each of its atoms, and seldom by over 0.3. Alloys and other metal-rich compounds of Fe are left out in r²SCAN+U, and one of them might lower the mixture.", "The electrons with a U may settle in several states, and this is the lowest that a search found in this cell."]}, "run_times": {"this_property": ["Our DFT code, r²SCAN+U single point with density of states, 2 runs (20 atoms, 6×6×6 k-mesh, 12×12×12 k-mesh for the density of states, spin-polarised): 2.2 to 2.3 min each on 16 vCPUs (AMD EPYC).", "Of these, the runs added for the analysis of the shells used 37 vCPU-minutes.", "Of these, the runs added for the analysis of the band edges used 35 vCPU-minutes."]}}